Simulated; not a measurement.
{"formula": "Rb2BaBi2O7", "space_group": "I4/mmm", "property": "Bader charges", "method": {"name": "r²SCAN, with Bader's analysis of the density", "program": "our DFT code", "known_error": "In our tests on over 100 crystals, our DFT code's and VASP's mean charges of an element differed by 0.01 e in the median, and by about 0.3 e at most, in perchlorates, where our DFT code's match a calculation with all the electrons."}, "notes": ["Sites are numbered by element in the order of the structure's list, and are given only where an element's atoms differ by 0.05 e or more.", "A Bader charge is not an oxidation state: in a salt it's usually smaller, and in an alloy it also counts how the atoms share the space.", "Our own script averages the atoms' charges, and gives any maximum of the density on a bond between two like atoms of a non-metal or metalloid to those atoms.", "Electrons between the atoms, as in an electride, count as an atom's unless the density has a maximum there.", "The values leave out spin–orbit coupling."], "caution": "The crystal's structure or ground state is in some doubt; see the notes after the results.", "values": {"mean_charges_e": {"Rb": 0.85, "Ba": 1.61, "Bi": 2.55, "O": -1.2}, "charges_of_unlike_sites_e": {"O1": -1.19, "O2": -1.15, "O3": -1.23}, "mean_basin_volumes_Å3": {"Rb": 25.6, "Ba": 21.7, "Bi": 12.8, "O": 15.1}}, "structure": {"cell": {"a": 4.247, "c": 22.662}, "sites": [["Rb", "4e", 0, 0, 0.1918], ["Ba", "2a", 0, 0, 0], ["Bi", "4e", 0, 0, 0.4042], ["O", "2b", 0, 0, 0.5], ["O", "4e", 0, 0, 0.3159], ["O", "8g", 0, 0.5, 0.0845]], "relaxed_in": "r²SCAN", "starting_structure": "a calculated one from the Alexandria database"}, "ground_state": {"method": "r²SCAN", "program": "our DFT code", "energy_above_hull_meV_per_atom": 1, "magnetic_order": "none"}, "notes_on_the_results": {"notes": ["The remaining notes are on the crystal's structure and ground state.", "The ground state's bands, in r²SCAN, touch or overlap only slightly, and that functional can close a real gap."]}, "run_times": {"this_property": ["Our DFT code, r²SCAN single point with Bader charges (12 atoms, 512 k-points): 40 s on 4 vCPUs (Intel Xeon)."]}}